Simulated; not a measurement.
{"formula": "TiNbVSn", "space_group": "F-43m", "property": "Mössbauer parameters", "of": {"nucleus": "119Sn"}, "method": {"name": "r²SCAN", "program": "dft", "known_error": "In our tests its isomer shifts missed 27 measured ones by 0.12 mm/s on average, and its splittings were typically a quarter off, and too large for tin(II)."}, "notes": ["The parameters are for atoms at rest. Velocities are for the γ ray of 23.87 keV.", "The hyperfine field rests on the calculated magnetic order, leaves out its orbital and dipolar parts, and isn't given as a value. At Sb in Pd₂MnSb it was 15% too large (Phys. Rev. C 13, OSTI 7362589).", "The isomer shift is against CaSnO₃ or SnO₂, from the density at the nucleus by a straight line that is fitted to the measured shifts of 27 sites. How well it ranks similar crystals hasn't been tested.", "The values leave out spin–orbit coupling.", "The remaining notes are on the crystal's structure and ground state.", "r²SCAN can give a metal moments that are too large, or that the real one lacks, and can choose the wrong order."], "values": {"sites": {"Sn": {"isomer_shift_mm_per_s": 1.36, "quadrupole_splitting_mm_per_s": 0, "contact_hyperfine_field_T": null}}}, "structure": {"cell": {"a": 6.521}, "sites": [["Ti", "4a", 0, 0, 0], ["Nb", "4c", 0.25, 0.25, 0.25], ["V", "4b", 0.5, 0.5, 0.5], ["Sn", "4d", 0.75, 0.75, 0.75]], "relaxed_in": "r²SCAN", "starting_structure": "a calculated one from the Alexandria database"}, "ground_state": {"method": "r²SCAN", "program": "dft", "energy_above_hull_meV_per_atom": 42, "magnetic_order": "ferrimagnetic"}, "notes_on_the_results": {"notes": ["At Sn the calculation gives a contact hyperfine field of zero.", "By Löwdin's projections, Sn's valence shell holds 1.28 s and 3.25 p electrons. These counts move charge from anions to cations, so they compare only between sites with like neighbours, and to about 0.03 electron. In a few test crystals an s electron was worth about +3.6 mm/s of shift, and a p electron −0.4."]}, "run_times": {"this_property": ["r²SCAN single point with electric field gradients (4 atoms, 8×8×8 k-mesh, spin-polarised): 22 s on 4 vCPUs (AMD EPYC).", "r²SCAN single point (4 atoms, 8×8×8 k-mesh, spin-polarised): 19 s on 4 vCPUs (AMD EPYC).", "Together these used 2.7 vCPU-minutes."]}}